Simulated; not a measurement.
{"formula": "Ag2AuAlF6", "space_group": "C2/m", "property": "large polarons", "method": {"name": "r²SCAN, by Fröhlich's model and Feynman's solution of it, from the band masses, the Born charges and the vibrations at Γ", "program": "dft", "known_error": "In our tests on six simple semiconductors and halides, the electrons' coupling lay within 20% of the value that follows from measurements in five (listed by Devreese, arXiv:cond-mat/0004497) and was half of it in CuCl (whose measured phonon we took from memory), and holes, edges of d or f bands and compounds of Pb, Bi or Po weren't tested."}, "notes": ["Spin–orbit coupling is left out. Where an edge is made of the levels of Au, other than s levels, it can change that carrier's mass severalfold, and the other values change with the mass.", "Masses are in electron masses, at the polar phonons' energy from each band edge, and α is the Fröhlich coupling. The model leaves out short-range forces, which can trap a carrier whatever its α.", "Here k is in the reciprocal vectors of the cell that is given.", "The remaining notes are on the crystal's structure and ground state.", "r²SCAN puts Cu's and Ag's filled d levels too high, so such a compound's gap is typically 1 to 2 eV too narrow, and can close."], "values": {"electron_frohlich_coupling": 3.07, "electron_polaron_binding_meV": 116, "electron_polaron_mass_m_e": 2.2, "hole_frohlich_coupling": 5.25, "hole_polaron_binding_meV": 209, "hole_polaron_mass_m_e": null, "mean_longitudinal_polar_phonon_meV": 38}, "structure": {"cell": {"a": 6.937, "b": 8.334, "c": 5.043, "beta": 111.84}, "sites": [["Ag", "4g", 0, 0.1757, 0], ["Au", "2c", 0, 0, 0.5], ["Al", "2d", 0, 0.5, 0.5], ["F", "4i", 0.3141, 0, 0.6873], ["F", "8j", 0.149, 0.3477, 0.7383]], "relaxed_in": "r²SCAN", "starting_structure": "a calculated one from the Alexandria database"}, "ground_state": {"method": "r²SCAN", "program": "dft", "energy_above_hull_meV_per_atom": 47, "magnetic_order": "none"}, "notes_on_the_results": {"notes": ["ε∞ is 3.61 and ε₀ is 7.16, and 1/ε∞ − 1/ε₀, as a mean over directions, is 0.140. The longitudinal polar modes that screen most lie between 17 and 80 meV. One mean stands for them only roughly.", "Electrons, at Γ: the conductivity mass is 1.0, and α uses ⟨√m⟩² = 1.2. Summed over the polar modes, α is 3.07, and with a mean phonon of 36 meV the length √(ħ/2mω) is 9.5 Å. The polaron is bound by 116 meV, and its mass is 2.2. With the band's anisotropy, the coupling is taken to add to the polaron's mass as α = 3.49 would in a round band. By direction and band, the masses run from about 0.55 to 2.5 or more, so one mass stands for them only roughly.", "Holes, at a point near k = (0.18, 0, 0.15): the conductivity mass is 2.7, and α uses ⟨√m⟩² = 3.1. Summed over the polar modes, α is 5.25, and with a mean phonon of 37 meV the length √(ħ/2mω) is 5.7 Å. The polaron is bound by 209 meV, and its mass is 20. With the band's anisotropy, the coupling is taken to add to the polaron's mass as α = 6.10 would in a round band. By direction and band, the masses run from about 1.4 to 9.8 or more, so one mass stands for them only roughly. The polaron's mass counts as no value, since at so strong a coupling it rises steeply with any error in α, and the carrier may trap itself. Another valley at a point near k = (0.25, 0.99, −0.31), 0.09 eV further from the gap, is left out."]}, "run_times": {"this_property": ["r²SCAN DFPT Γ-point phonons, permittivity and Born charges with their ground state (10 atoms, 120 k-points, further k-points of its own for the field's response): 37 s on 16 vCPUs (AMD EPYC).", "r²SCAN single point with band energies, 5 runs (10 atoms, 80 k-points): from 5 s (bands at 15 k-points) to 12 s (bands at 105 k-points) on 4 vCPUs (AMD EPYC), summing to 36 s.", "r²SCAN single point with band energies (10 atoms, 80 k-points, bands at 197 k-points): 5 s on 16 vCPUs (AMD EPYC).", "Together these used 14 vCPU-minutes."]}}